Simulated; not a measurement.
{"formula": "Nb5Fe", "space_group": "P4/mmm", "property": "relaxed structure and formation energy", "method": {"name": "r²SCAN", "program": "dft", "known_error": "On magnetic metals in our tests, it missed measured formation enthalpies by 0.08 eV per atom and volumes by 2% on average. Its competing phases and elements may have used any of our builds. Put on one zero, their energies agreed within 0.13 meV per atom in nine of ten, but about one magnetic run in fifty ended in another state."}, "notes": ["A learned potential took the relaxation's first steps, and DFT finished it. No distortion of lower symmetry was looked for, except any that an order of spins or orbitals brings, so the crystal may be unstable against one.", "The hull is built from a list of measured and predicted phases of these elements, in the same method. Most of those were relaxed by a learned potential and then loosely by DFT, which in a few left the potential's cell as it was.", "In our tests the cohesive energies of 22 transition metals missed by 0.4 eV per atom on average, and a compound carries its elements' errors in proportion.", "The states at the Fermi level are averaged over about 0.1 eV.", "A label such as Nb1 counts that element's sites, in the structure's order.", "The formation energy is relative to bcc Nb and ferromagnetic bcc Fe.", "Our list of phases has no other structure of this formula, so none was compared.", "r²SCAN puts the magnetic metals Cr, Fe and Co too low in energy beside many of their compounds, so one that has been made can seem unstable, most of all where that element is among its competing phases. In our tests, the formation energies of CoSb, Co₂P, Zr₂Co, HfCo₂, FeGe, FeSi and Cr₃Si lay about 0.1 to 0.2 eV per atom above measured ones, but those of Pt's alloys with Cr or Fe (CrPt₃, FePt, FePt₃ and Fe₃Pt) lay about as far below.", "r²SCAN can give a metal moments that are too large, or that the real one lacks, and can choose the wrong order."], "caution": "Some of these results are doubtful; see the notes after them.", "structure": {"cell": {"a": 3.243, "c": 9.668}, "sites": [["Nb", "1a", 0, 0, 0], ["Nb", "2g", 0, 0, 0.345], ["Nb", "2h", 0.5, 0.5, 0.1718], ["Fe", "1d", 0.5, 0.5, 0.5]], "relaxed_in": "r²SCAN", "before_relaxation": {"source": "a calculated one from the Alexandria database", "space_group": "P4/mmm", "cell": {"a": 3.247, "c": 9.715}, "sites": [["Nb", "1a", 0, 0, 0], ["Nb", "2g", 0, 0, 0.3467], ["Nb", "2h", 0.5, 0.5, 0.1726], ["Fe", "1d", 0.5, 0.5, 0.5]]}}, "values": {"formation_energy_eV_per_atom": 0.034, "energy_above_hull_meV_per_atom": 44, "cohesive_energy_eV_per_atom": 6.1, "band_gap_eV": 0.0, "states_at_fermi_level_per_eV_per_atom": 1.05, "unenhanced_sommerfeld_coefficient_mJ_per_K2_per_mol_of_atoms": 2.47, "density_g_per_cm3": 8.5, "volume_Å3_per_atom": 16.95, "magnetic_order": "antiferromagnetic", "kind_of_order_is_decided_in_this_method": false, "net_moment_μB_per_formula_unit": 0.0, "dimensions_of_bonding": 3, "is_polar": false, "nearest_neighbours_Å": {"Nb–Fe": 2.74, "Nb–Nb": 2.83}, "neighbours": {"Nb1": "14 Nb (8 at 2.83, 4 at 3.24 and 2 at 3.34 Å)", "Nb2": "4 Fe at 2.74 Å and 10 Nb at 2.84 to 3.34 Å", "Nb3": "13 Nb (8 at 2.83 to 2.84 and 5 at 3.24 to 3.32 Å) and 1 Fe at 3.17 Å", "Fe": "10 Nb (8 at 2.74 and 2 at 3.17 Å)"}, "shortest_distances_of_other_pairs_Å": {"Fe–Fe": 3.24}, "lowest_mixture_of_other_formulas": [{"formula": "Nb", "share_of_atoms": 0.691}, {"formula": "Nb6Fe7", "space_group": "R-3m", "share_of_atoms": 0.309, "formation_energy_eV_per_atom": -0.033, "structure_is_from": "the Materials Project"}], "energy_above_that_mixture_meV_per_atom": 44}, "notes_on_the_results": {"notes": ["The relaxed crystal is itself among the listed phases, one from Alexandria.", "The magnetic order is undecided, since the lowest states are too close to rank with confidence."]}, "run_times": {"relaxation_and_ground_state": ["The learned potential PET-OMat, first guess at the structure, which DFT may not use (6 atoms): 11 s on 4 vCPUs (AMD EPYC).", "r²SCAN single point, 3 runs (6 atoms, spin-polarised): from 11 s (100 k-points) to 21 s (288 k-points, light settings) on 4 vCPUs (AMD EPYC), summing to 51 s.", "r²SCAN relaxation, 3 runs (spin-polarised): from 11 s (6 atoms, 384 k-points, 6 steps) to 18 s (12 atoms, 196 k-points, 5 steps) on 16 vCPUs (AMD EPYC), summing to 42 s.", "r²SCAN single point, 15 runs: from 6 s (6 atoms, 324 k-points, light settings) to 30 s (12 atoms, 192 k-points, spin-polarised, light settings) on 4 vCPUs (AMD EPYC), summing to 4.5 min.", "r²SCAN single point, 5 runs (spin-polarised): from 16 s (24 atoms, 121 k-points, light settings) to 43 s (24 atoms, 242 k-points) on 16 vCPUs (AMD EPYC), summing to 2.0 min.", "r²SCAN single point with band energies (12 atoms, 484 k-points, bands at 126 k-points, spin-polarised): 19 s on 16 vCPUs (AMD EPYC).", "Together these used 71 vCPU-minutes."]}}